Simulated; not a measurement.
{"material": "amorphous Si₇₄Ba₂₆ oxynitride with 53% N", "family": "silicate glasses and oxynitrides", "design": {"base": "Si", "second": "Ba", "second_percent": 26, "third": null, "third_percent": 0, "fourth": null, "fourth_percent": 0, "nitrogen": 53}, "nominal_atomic_percent": {"Ba": 10.95, "N": 30.69, "O": 27.21, "Si": 31.15}, "method": "One cell of this glass, which learned potentials quenched from the melt and DFT then relaxed. One cell's values scatter about the glass's. Springs kept the hot anions from pairing. So fast a quench leaves more disorder than a real glass has, and the composition may really crystallise or unmix. VASP then calculated the cells in r²SCAN+rVV10 at one k-point, without spin. A cell counts as relaxed if no force is over 0.15 eV/Å. A learned potential proposes how the ions follow a strain or a field, and directions in which it slides are pinned. That can leave one cell's modulus a fifth too high. The moduli are Voigt's averages, an upper bound. Neighbours are counted within 1.32 times the cation's usual distance to its three nearest anions, and their means are over the cations. The mean bond length averages each kind of bond's median. The formation energy is from the elements' crystals and molecules, whose runs had their own cutoff and k-meshes, with no correction. The electrons' responses are plain r²SCAN's. The spectrum is of independent electrons on a finer mesh, with the empty bands raised by HSE06's shift. Tauc's line is fitted where α is 30,000 to 200,000 per cm, and no gap is given where it ends well below the cells' lowest transitions. The index is at 633 nm, from ε∞ in a finite field, with that spectrum's dispersion.", "check_against_measurements": {"summary": "Against measurements on dense films and bulk glasses of oxides and oxynitrides, this method's mean error, and its root-mean-square error in a change, were: density 1% low and 5% (45 cases); Young's modulus 18% low and 21% (29 cases); index 1% high and 3% (34 cases); dielectric constant κ 3% low and 37% (76 cases); Tauc gap 13% low and 23% (31 cases, and 1 with no value). Over amorphous materials of all sorts, they were 1% high and 2% for 50 bond lengths, and 1% high and 13% for 53 coordination numbers. No formation energy or thermal conductivity was compared.", "properties": {"density": {"bar": "met", "least_change_taken_as_resolved": "12%"}, "Young's modulus": {"bar": "missed, with an error in a change of 21% (23% among films), against a bar of 11% and 64% for predicting no change", "least_change_taken_as_resolved": "26%"}, "refractive index": {"bar": "missed, with an error in a change of 4.1% among films, against a bar of 3.5% and 19% for predicting no change", "least_change_taken_as_resolved": "7%"}, "dielectric constant κ": {"bar": "missed, with an error in a change of 37% (45% among films), against a bar of 15% and 90% for predicting no change", "least_change_taken_as_resolved": "45%"}, "Tauc gap": {"bar": "missed, with an error in a change of 23%, against a bar of 9% and 39% for predicting no change", "least_change_taken_as_resolved": "26%"}, "mean bond length": {"bar": "missed, with an error in a change of 2.7% among films, against a bar of 2% and 22% for predicting no change", "least_change_taken_as_resolved": "4%"}, "mean coordination number": {"bar": "missed, with an error in a change of 13% (15% among films), against a bar of 10% and 69% for predicting no change", "least_change_taken_as_resolved": "17%"}}}, "atoms_in_the_cell": {"Ba": 11, "N": 30, "O": 26, "Si": 30}, "density_g_per_cm3": 3.563, "youngs_modulus_gpa": 72.264, "mean_coordination": 4.78, "mean_bond_length_angstrom": 2.144, "formation_energy_ev_per_atom": -1.973, "bulk_modulus_gpa": 60.573, "shear_modulus_gpa": 27.769, "failures": [], "structure_from_the_learned_potential": {"cubic_cell_side_angstrom": 11.399, "positions_angstrom": {"Ba": [[1.518, 7.705, 1.594], [8.015, 7.304, 3.697], [10.282, 4.124, 1.302], [3.796, 10.694, 4.451], [0.422, 11.314, 0.385], [8.539, 1.112, 9.784], [11.141, 1.306, 5.213], [7.234, 2.601, 4.385], [0.543, 8.598, 9.333], [5.041, 1.879, 9.908], [5.034, 5.826, 0.763]], "N": [[10.725, 5.422, 7.807], [10.052, 10.163, 4.767], [3.213, 3.678, 5.278], [2.363, 5.363, 7.659], [6.119, 1.629, 1.395], [9.144, 5.423, 9.993], [5.871, 4.207, 6.176], [3.902, 2.901, 7.839], [7.001, 10.851, 11.333], [3.248, 6.46, 10.081], [7.724, 5.698, 7.601], [0.091, 7.805, 3.955], [2.064, 3.667, 3.114], [5.197, 8.738, 0.194], [8.904, 9.245, 2.274], [0.804, 5.201, 5.212], [8.33, 8.301, 10.848], [2.304, 3.782, 9.942], [0.851, 1.335, 9.498], [3.623, 8.022, 5.451], [8.947, 6.643, 1.229], [4.948, 6.656, 7.743], [1.166, 2.617, 0.729], [5.919, 6.932, 5.457], [6.937, 9.224, 9.07], [9.547, 1.752, 0.69], [1.392, 9.746, 5.699], [5.31, 7.62, 2.879], [0.456, 5.951, 10.441], [1.019, 3.258, 7.412]], "O": [[5.68, 10.377, 2.36], [9.757, 6.581, 5.743], [4.332, 11.278, 0.285], [6.897, 5.995, 10.41], [7.072, 3.508, 9.355], [2.271, 5.167, 0.851], [10.12, 1.772, 7.583], [3.3, 6.014, 3.848], [8.34, 0.383, 3.188], [4.465, 10.146, 9.306], [9.705, 10.101, 9.258], [2.424, 9.505, 10.936], [0.792, 7.352, 6.51], [2.746, 8.11, 7.836], [9.306, 7.8, 8.154], [5.365, 9.457, 6.889], [4.372, 2.006, 3.436], [9.601, 2.611, 3.351], [2.163, 1.185, 4.508], [10.89, 8.706, 0.442], [3.888, 3.202, 1.114], [10.997, 3.458, 9.724], [6.194, 0.356, 8.064], [10.625, 0.153, 2.637], [3.325, 9.297, 2.287], [5.904, 4.042, 2.64]], "Si": [[10.749, 5.135, 9.524], [11.381, 2.264, 8.376], [3.353, 6.602, 8.43], [5.901, 0.034, 1.054], [0.037, 9.289, 4.807], [8.631, 8.946, 9.164], [7.624, 4.969, 9.235], [2.934, 2.485, 4.07], [9.324, 6.36, 7.345], [9.404, 8.351, 0.979], [9.436, 1.363, 2.267], [5.789, 10.253, 8.309], [6.158, 5.74, 6.77], [2.047, 5.414, 10.565], [9.416, 10.494, 3.226], [4.877, 8.973, 1.951], [2.503, 3.696, 8.242], [2.13, 8.346, 6.29], [5.152, 2.728, 2.095], [2.306, 4.822, 4.385], [11.362, 6.722, 5.196], [6.748, 9.299, 10.838], [3.975, 9.874, 10.858], [8.354, 6.534, 11.066], [4.962, 7.918, 6.565], [4.389, 3.623, 6.471], [4.533, 7.081, 4.26], [1.107, 2.676, 10.476], [0.813, 4.935, 6.979], [2.313, 3.596, 1.428]]}}, "structure_relaxed_by_dft": {"cubic_cell_side_angstrom": 11.413, "positions_angstrom": {"Ba": [[1.537, 7.728, 1.58], [8.05, 7.351, 3.705], [10.315, 4.126, 1.315], [3.816, 10.727, 4.45], [0.34, 11.324, 0.356], [8.517, 1.127, 9.789], [11.143, 1.286, 5.241], [7.244, 2.589, 4.382], [0.554, 8.599, 9.336], [5.012, 1.879, 9.94], [5.037, 5.833, 0.774]], "N": [[10.738, 5.426, 7.827], [10.041, 10.163, 4.771], [3.198, 3.668, 5.287], [2.37, 5.364, 7.657], [6.135, 1.628, 1.418], [9.15, 5.422, 10.004], [5.862, 4.228, 6.166], [3.912, 2.904, 7.845], [7.015, 10.859, 11.36], [3.231, 6.482, 10.083], [7.735, 5.714, 7.616], [0.075, 7.81, 3.963], [2.069, 3.689, 3.107], [5.206, 8.747, 0.199], [8.935, 9.269, 2.253], [0.797, 5.21, 5.215], [8.348, 8.306, 10.862], [2.308, 3.792, 9.949], [0.867, 1.341, 9.499], [3.637, 8.044, 5.442], [8.959, 6.645, 1.234], [4.947, 6.656, 7.737], [1.188, 2.608, 0.728], [5.934, 6.955, 5.459], [6.956, 9.24, 9.091], [9.573, 1.766, 0.686], [1.386, 9.754, 5.676], [5.333, 7.613, 2.87], [0.446, 5.939, 10.473], [1.014, 3.263, 7.425]], "O": [[5.701, 10.381, 2.378], [9.773, 6.585, 5.761], [4.346, 11.285, 0.3], [6.903, 5.998, 10.431], [7.053, 3.52, 9.359], [2.282, 5.178, 0.848], [10.118, 1.779, 7.614], [3.323, 6.015, 3.865], [8.344, 0.384, 3.173], [4.472, 10.153, 9.331], [9.732, 10.118, 9.287], [2.427, 9.516, 10.963], [0.798, 7.369, 6.518], [2.755, 8.122, 7.824], [9.332, 7.817, 8.169], [5.369, 9.471, 6.916], [4.369, 2.019, 3.445], [9.611, 2.62, 3.363], [2.135, 1.179, 4.463], [10.911, 8.695, 0.425], [3.903, 3.211, 1.116], [11.007, 3.456, 9.742], [6.203, 0.355, 8.102], [10.64, 0.164, 2.651], [3.344, 9.296, 2.316], [5.915, 4.054, 2.643]], "Si": [[10.759, 5.133, 9.542], [11.393, 2.271, 8.393], [3.355, 6.614, 8.428], [5.921, 0.031, 1.073], [0.02, 9.297, 4.805], [8.649, 8.964, 9.182], [7.624, 4.978, 9.244], [2.916, 2.49, 4.065], [9.339, 6.367, 7.366], [9.425, 8.351, 0.973], [9.447, 1.375, 2.264], [5.797, 10.258, 8.335], [6.172, 5.756, 6.761], [2.045, 5.418, 10.573], [9.429, 10.511, 3.223], [4.898, 8.975, 1.961], [2.508, 3.697, 8.247], [2.141, 8.363, 6.276], [5.162, 2.733, 2.106], [2.313, 4.826, 4.393], [11.376, 6.732, 5.209], [6.764, 9.309, 10.858], [3.984, 9.881, 10.885], [8.364, 6.535, 11.082], [4.961, 7.932, 6.574], [4.381, 3.642, 6.477], [4.556, 7.091, 4.261], [1.132, 2.667, 10.492], [0.811, 4.934, 6.984], [2.324, 3.605, 1.425]]}}, "run_times": ["melt and quench on the learned potential PET-MAD-S 1.6 (with VASP's single points, to correct its pressure), 6 runs (97 to 100 atoms): 3,806 to 8,016 s each on 4 vCPUs (AMD EPYC, Intel Xeon).", "r²SCAN+rVV10 relaxation in VASP, 6 runs (97 to 100 atoms): 357 to 1,134 s each on 16 vCPUs (AMD EPYC, Intel Xeon).", "r²SCAN response to a field in VASP, 4 runs (97 to 100 atoms): 763 to 1,616 s each on 16 vCPUs (AMD EPYC, Intel Xeon).", "r²SCAN+rVV10 force constants in VASP, 4 runs (97 to 100 atoms): 545 to 637 s each on 16 vCPUs (AMD EPYC, Intel Xeon).", "r²SCAN+rVV10 elastic constants in VASP, 6 runs (97 to 100 atoms): 569 to 1,202 s each on 16 vCPUs (AMD EPYC, Intel Xeon).", "HSE06 levels in VASP, 4 runs (97 to 100 atoms): 194 to 266 s each on 16 vCPUs (AMD EPYC, Intel Xeon).", "r²SCAN optical spectrum in VASP, 4 runs (97 to 100 atoms): 453 to 844 s each on 16 vCPUs (AMD EPYC, Intel Xeon)."]}